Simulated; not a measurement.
{"formula": "ScFe2C2", "space_group": "Fddd", "property": "magnetic ordering temperature, exchange couplings and magnons", "method": {"name": "r²SCAN linear response, with a classical Monte Carlo", "program": "The DFT code and UppASD 6.0.2"}, "notes": ["The spins are turned slightly, with all the electrons free to relax, and the energy is mapped on E = −Σ J e·e over pairs of unit vectors, so a positive J favours parallel spins.", "The model leaves out anisotropy, which can hold a collinear order against a small gain.", "The Curie–Weiss temperature is much rougher than an ordering temperature, and can have the wrong sign where couplings compete.", "A coupling's neighbours are the number of such pairs that an atom of its first site has, on average.", "The remaining notes are on the crystal's structure and ground state.", "r²SCAN puts the magnetic metals Cr, Fe and Co too low in energy beside many of their compounds, so one that has been made can seem unstable, most of all where that element is among its competing phases."], "caution": "Some of these results are doubtful; see the notes after them.", "structure": {"origin_choice": 2, "cell": {"a": 6.011, "b": 8.016, "c": 8.549}, "sites": [["Sc", "8a", 0.125, 0.125, 0.125], ["Fe", "16g", 0.125, 0.125, 0.4876], ["C", "16f", 0.125, 0.428, 0.125]], "relaxed_in": "r²SCAN", "starting_structure": "a calculated one from the Alexandria database"}, "values": {"curie_temperature_K": null, "mean_field_temperature_K": null, "curie_weiss_temperature_K": 19, "model_keeps_the_order": false, "magnon_bandwidth_meV": null, "mean_spins_with_what_they_induce_μB": {"Fe": 0.27}, "chief_couplings": [{"pair": "Fe–Fe", "distance_Å": 2.35, "neighbours": 1, "J_meV": -1.33}, {"pair": "Fe–Fe", "distance_Å": 2.51, "neighbours": 2, "J_meV": -1.12}, {"pair": "Fe–Fe", "distance_Å": 3.29, "neighbours": 4, "J_meV": 0.26}, {"pair": "Fe–Fe", "distance_Å": 3.57, "neighbours": 2, "J_meV": 1.13}, {"pair": "Fe–Fe", "distance_Å": 4.77, "neighbours": 2, "J_meV": 0.73}, {"pair": "Fe–Fe", "distance_Å": 5.38, "neighbours": 4, "J_meV": 0.33}, {"pair": "Fe–Fe", "distance_Å": 6.2, "neighbours": 1, "J_meV": 0.73}, {"pair": "Fe–Fe", "distance_Å": 6.2, "neighbours": 2, "J_meV": -0.08}]}, "ground_state": {"method": "r²SCAN", "program": "dft", "energy_above_hull_meV_per_atom": 124, "magnetic_order": "ferromagnetic", "kind_of_order_is_decided_in_this_method": false}, "notes_on_the_results": {"notes": ["No d or f shell in it has a moment of over 0.25 μB, so the model takes the atoms with the largest moments for its spins. Such moments needn't act as rigid spins, so its temperatures may be far off.", "In this calculation it is a metal.", "All of one atom's couplings add up to: Fe +5.00 meV. The model fades them out between 12 and 24 Å, and each sum is of the faded ones, though the chief couplings are given whole. Couplings that aren't listed change these sums markedly.", "Cooled in UppASD, the model ends in a spiral with a period of about 4.0 Å, 0.78 meV per spin below this order. That gain is 23.8% of the cooled state's energy. In that state the Fe–Fe pairs at 2.35 Å that are parallel in this order have a mean cosine of −0.51, and the Fe–Fe pairs at 2.51 Å that are parallel in this order have a mean cosine of −0.05.", "In a classical Monte Carlo (UppASD) the cooled state orders at 14 K, against 25 K in mean field. Since that state isn't the collinear order that was calculated, neither of its temperatures is given as a value. Couplings from small turns may not hold so far from the calculated order, so they suggest only that turning some spins would lower it. Moments this small change their size as they turn, which the model leaves out, so the temperatures may be wrong by a factor of two or more.", "The response is on a k-mesh of 840 points, with a smearing of 0.1 eV.", "A metal's distant couplings converge slowly. In our test on 142 metals of up to 16 atoms, by the force theorem, a k-mesh 1.5 times as fine, with the couplings faded out by 36 Å, changed the mean-field temperature by a median 1%. It changed those stiffnesses and magnon speeds that we would give as values by a median 3%, and one in ten by over 14%, and it reversed the order's stability against small turns in 9 of the metals.", "The remaining notes are on the crystal's structure and ground state.", "The magnetic order is undecided, since the lowest states are too close to rank with confidence. DFT often gives a metal weak moments that the real one lacks, so this one's may not be real."]}, "run_times": {"this_property": ["r²SCAN single point (10 atoms, 192 k-points, spin-polarised, light settings): 11 s on 4 vCPUs (AMD EPYC).", "r²SCAN single point with exchange couplings (10 atoms, 840 k-points, spin-polarised): 36 min on 8 vCPUs (Intel Xeon).", "UppASD, classical Heisenberg Monte Carlo temperature scan with the model's ground state (4 spins and 4,432 couplings per cell, supercells of some thousands of spins): 8.6 min on 4 vCPUs (AMD EPYC).", "Together these used 5.3 vCPU-hours."]}}